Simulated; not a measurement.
{"formula": "NaMo6Se8", "space_group": "R-3", "property": "plasma frequency and Fermi velocity", "method": {"name": "r²SCAN", "program": "The DFT code and BoltzTraP2 26.3.1", "known_error": "In our tests on 28 metals, its plasma frequencies missed the measured ones by 13% in the median and were mostly too high, most of all in the magnets Fe and FeSn, at 1.7 and 2.6 times the measured."}, "notes": ["BoltzTraP2 interpolated the bands from 342 irreducible k-points. The sums over the Fermi surface are at 300 K, without spin–orbit coupling. The plasma frequency is Drude's, unscreened. All electrons are taken to have one mean free path λ, which isn't calculated. Correlations that make electrons heavier are left out."], "values": {"plasma_frequency_eV": 1.35, "rms_fermi_velocity_1e5_m_per_s": 1.56, "resistivity_times_mean_free_path_1e-16_ohm_m2": 48.5, "lowest_plasma_frequency_eV": 1.08, "highest_plasma_frequency_eV": 1.46, "resistivity_times_mean_free_path_along_best_axis_1e-16_ohm_m2": 41.6, "resistivity_times_mean_free_path_along_worst_axis_1e-16_ohm_m2": 72.8}, "structure": {"cell": {"a": 9.705, "c": 11.82}, "sites": [["Na", "3a", 0, 0, 0], ["Mo", "18f", 0.0142, 0.1646, 0.406], ["Se", "6c", 0, 0, 0.2365], ["Se", "18f", -0.0088, 0.6262, 0.7491]], "relaxed_in": "r²SCAN", "starting_structure": "a measured one from the Crystallography Open Database"}, "ground_state": {"method": "r²SCAN", "program": "dft", "energy_above_hull_meV_per_atom": 20, "magnetic_order": "none"}, "notes_on_the_results": {"notes": ["The plasma frequency is 1.46 eV in the ab plane and 1.08 along c, with a root mean square of 1.35. On their own k-mesh, these sums have 0.62 states per eV and atom at the Fermi level.", "The resistivity times λ is 41.6 × 10⁻¹⁶ Ω m² in the ab plane and 72.8 along c, with a harmonic mean of 48.5."]}, "run_times": {"this_property": ["r²SCAN single point with band energies, 4 runs (15 atoms, 128 k-points): from 24 s (bands at 46 k-points) to 86 s (bands at 320 k-points) on 4 vCPUs, summing to 3.4 min.", "r²SCAN single point with band energies (15 atoms, 128 k-points, bands at 320 k-points): 4 s on one H100 GPU.", "BoltzTraP2, band interpolation and Boltzmann transport, 3 runs (15 atoms, 5 bands): from 2 s (46 irreducible k-points) to 4 s (342 irreducible k-points) on 4 vCPUs (AMD EPYC), summing to 9 s.", "Together these used 14 vCPU-minutes and 4 s of an H100."]}}